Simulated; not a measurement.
{"formula": "RaSr3Mn4O12", "space_group": "P-6m2", "property": "magnetic ground state among collinear orders", "method": {"name": "r²SCAN+U (U = 1.7 eV on Mn)", "program": "dft", "known_error": "On oxides and halides with a U in our tests, it told rightly whether a magnet has a net moment or is an antiferromagnet in 158 of 184, missed measured ordered moments by 0.3 μB on average, and gave an order to 10 of 11 that really have none."}, "notes": ["The moments are spins alone, and a site's is that within a sphere whose radius is about 0.4 of its atom's shortest bond.", "A label such as Mn1 counts that element's sites, in the structure's order.", "The values with spin–orbit coupling rest on a further run, with no atom moved and the spins started along c. All the others leave it out.", "Nearly all the compounds of Ra from which the hull is built are copies of like elements' compounds, so a missing competing phase is likelier than usual.", "In our tests on oxides, the gap in r²SCAN with a U missed measured ones by 0.5 eV on average, and was about as often too wide as too narrow."], "caution": "Some of these results are doubtful; see the notes after them.", "structure": {"cell": {"a": 5.534, "c": 9.176}, "sites": [["Ra", "1a", 0, 0, 0], ["Sr", "1d", "1/3", "2/3", 0.5], ["Sr", "2i", "2/3", "1/3", 0.2684], ["Mn", "2g", 0, 0, 0.3637], ["Mn", "2h", "1/3", "2/3", 0.1382], ["O", "3j", 0.4808, 0.5192, 0], ["O", "3k", 0.8492, 0.1508, 0.5], ["O", "6n", 0.1693, 0.8307, 0.2572]], "relaxed_in": "r²SCAN+U (U = 1.7 eV on Mn)", "starting_structure": "a guess, made by putting other elements into another crystal's structure, with its cell estimated from like compounds, by learned potentials and a fit to DFT's volumes"}, "values": {"magnetic_order": "antiferromagnetic", "kind_of_order_is_decided_in_this_method": true, "net_moment_μB_per_formula_unit": 0.0, "site_moments_μB": {"Mn1": [2.54, -2.54], "Mn2": [2.55, -2.55]}, "with_spin_orbit": {"sizes_of_spin_moments_μB": {"Mn": 2.54}}, "without_it_on_the_same_k_points": {"sizes_of_spin_moments_μB": {"Mn": 2.54}}, "list_of_orders": [{"order": "the ground state's order (spins opposed in all of the Mn1–Mn1 pairs at 2.51 Å, all of the Mn2–Mn2 pairs at 2.54 Å and all of the Mn1–Mn2 pairs at 3.82 Å)", "energy_meV_per_magnetic_atom": -62}, {"order": "spins opposed in none of the Mn1–Mn1 pairs at 2.51 Å, all of the Mn2–Mn2 pairs at 2.54 Å and all of the Mn1–Mn2 pairs at 3.82 Å", "energy_meV_per_magnetic_atom": -60}, {"order": "spins opposed in all of the Mn1–Mn1 pairs at 2.51 Å, none of the Mn2–Mn2 pairs at 2.54 Å and all of the Mn1–Mn2 pairs at 3.82 Å", "energy_meV_per_magnetic_atom": -53}, {"order": "parallel spins", "energy_meV_per_magnetic_atom": 0}]}, "ground_state": {"method": "r²SCAN+U", "program": "dft", "energy_above_hull_meV_per_atom": 41}, "notes_on_the_results": {"notes": ["By their coarse meshes of k-points, the list's energies can be several meV off.", "Spins are opposed in all of the Mn1–Mn1 pairs at 2.50 Å and in all of the Mn2–Mn2 pairs at 2.54 Å. The spins form alternating (001) layers, 2.1 to 2.5 Å apart. The pairs that O bridges at over 140° are Mn–O–Mn at 3.81 Å (176°), all opposed.", "This is the lowest state found from 19 collinear starts. The list's distances and energies, per Mn, are from rougher runs with fewer k-points, on the structure relaxed from parallel spins. With the two compared states relaxed and with the full k-points, this state lies 64 meV per Mn below parallel spins. The list leaves out further states, from −51 up."]}}